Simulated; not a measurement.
{"formula": "InGeF3", "space_group": "P2_1/m", "property": "electric field gradients and quadrupole couplings", "method": {"name": "r²SCAN+rVV10", "program": "dft", "known_error": "In our tests on 74 crystals, 83 quadrupole couplings of various elements lay typically 10% from the measured ones, and within 25% four times in five, though small ones can be far off."}, "notes": ["The gradients are for atoms at rest. Vzz is the tensor's principal value of largest size. A coupling is the size of eQVzz/h, for the isotope's tabulated quadrupole moment Q (Stone, IAEA, INDC(NDS)-0833, 2021). A site's number counts its element's sites in the structure's order.", "Spin–orbit coupling is left out, which can move the gradients at and beside In. In our tests it moved some heavy elements' by next to nothing, and Bi's in Bi₂Se₃ by over half.", "The remaining notes are on the crystal's structure and ground state.", "The gap of a halide in r²SCAN+rVV10 is typically 25 to 35% too narrow, by our tests."], "caution": "The crystal's structure or ground state is in some doubt; see the notes after the results.", "structure": {"cell": {"a": 4.661, "b": 5.807, "c": 7.015, "beta": 107.32}, "sites": [["In", "2e", 0.1203, 0.25, 0.3048], ["Ge", "2e", 0.4603, 0.25, 0.8346], ["F", "2e", 0.8069, 0.25, 0.7633], ["F", "4f", 0.2984, 0.0286, 0.6392]], "relaxed_in": "r²SCAN+rVV10", "starting_structure": "a calculated one from the Alexandria database"}, "values": {"sites": {"In": {"Vzz_1e21_V_per_m2": -3.61, "asymmetry": 0.49, "Vzz_axis": "along c", "isotope": "115In", "quadrupole_coupling_size_MHz": 67.4, "highest_NQR_line_MHz": 11.0}, "Ge": {"Vzz_1e21_V_per_m2": -19.3, "asymmetry": 0.18, "isotope": "73Ge", "quadrupole_coupling_size_MHz": 91.3, "highest_NQR_line_MHz": 15.2}, "F1": {"Vzz_1e21_V_per_m2": 10.2, "asymmetry": 0.27}, "F2": {"Vzz_1e21_V_per_m2": 9.1, "asymmetry": 0.29}}}, "ground_state": {"method": "r²SCAN+rVV10", "program": "dft", "energy_above_hull_meV_per_atom": 207, "magnetic_order": "none"}, "notes_on_the_results": {"notes": ["By Löwdin's projections, In's p orbital along the axis of Vzz holds 0.26 electrons, and the two across it 0.20 each on average. These counts move charge from anions to cations, so they compare only between sites with like neighbours, and to about 0.03 electron. In our tests an imbalance of under 0.2 electron followed the gradient poorly.", "The remaining notes are on the crystal's structure and ground state.", "The crystal's relaxation moved far from the starting structure."]}, "run_times": {"this_property": ["r²SCAN+rVV10 single point with electric field gradients (10 atoms, 216 k-points): 17 s on 4 vCPUs (AMD EPYC).", "r²SCAN+rVV10 single point (10 atoms, 216 k-points): 24 s on 4 vCPUs (AMD EPYC).", "Together these used 2.7 vCPU-minutes."]}}